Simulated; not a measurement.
{"formula": "YFe2P2", "space_group": "I4/mmm", "property": "magnetic ordering temperature, exchange couplings and magnons", "method": {"name": "r²SCAN linear response, with a classical Monte Carlo", "program": "The DFT code and UppASD 6.0.2"}, "notes": ["The spins are turned slightly, with all the electrons free to relax, and the energy is mapped on E = −Σ J e·e over pairs of unit vectors, so a positive J favours parallel spins.", "The Curie–Weiss temperature is much rougher than an ordering temperature, and can have the wrong sign where couplings compete.", "A coupling's neighbours are the number of such pairs that an atom of its first site has, on average.", "The remaining notes are on the crystal's structure and ground state.", "r²SCAN puts the magnetic metals Cr, Fe and Co too low in energy beside many of their compounds, so one that has been made can seem unstable, most of all where that element is among its competing phases.", "In square sheets of Fe in tetrahedra, r²SCAN gives moments that are too large, and often a gap. Real crystals with such sheets are mostly metals, with smaller moments or, as in FeSe and LiFeAs, no magnetic order.", "r²SCAN can give a metal moments that are too large, or that the real one lacks, and can choose the wrong order."], "caution": "Some of these results are doubtful; see the notes after them.", "structure": {"cell": {"a": 3.815, "c": 9.559}, "sites": [["Y", "2a", 0, 0, 0], ["Fe", "4d", 0, 0.5, 0.25], ["P", "4e", 0, 0, 0.3658]], "relaxed_in": "r²SCAN", "starting_structure": "a calculated one, made by putting other elements into a structure from the Materials Project or the Crystallography Open Database and relaxing it with the learned potential PET-OMat"}, "values": {"neel_temperature_K": 411, "mean_field_temperature_K": 739, "curie_weiss_temperature_K": -1320, "model_keeps_the_order": true, "magnon_bandwidth_meV": 457, "fastest_magnon_speed_km_per_s": 150, "mean_spins_with_what_they_induce_μB": {"Fe": 0.84}, "chief_couplings": [{"pair": "Fe–Fe", "distance_Å": 2.7, "neighbours": 4, "spins": "opposed", "J_meV": -61.7}, {"pair": "Fe–Fe", "distance_Å": 3.82, "neighbours": 4, "spins": "parallel", "J_meV": -14.7}, {"pair": "Fe–Fe", "distance_Å": 5.4, "neighbours": 4, "spins": "parallel", "J_meV": -9.7}, {"pair": "Fe–Fe", "distance_Å": 5.49, "neighbours": 8, "spins": "opposed", "J_meV": 1.0}, {"pair": "Fe–Fe", "distance_Å": 6.03, "neighbours": 8, "spins": "opposed", "J_meV": -3.4}, {"pair": "Fe–Fe", "distance_Å": 6.12, "neighbours": 4, "spins": "parallel", "J_meV": 3.3}, {"pair": "Fe–Fe", "distance_Å": 6.12, "neighbours": 4, "spins": "parallel", "J_meV": 2.1}]}, "ground_state": {"method": "r²SCAN", "program": "dft", "energy_above_hull_meV_per_atom": 53, "magnetic_order": "antiferromagnetic"}, "notes_on_the_results": {"notes": ["The state that began with all its spins parallel has lost its moments, and lies 7.1 meV per spin above this order in r²SCAN, which is far less than parallel spins do in the model. So its spins don't follow the model, and none of these values can be relied on.", "In this calculation it is a metal.", "All of one atom's couplings add up to: Fe +191 meV. In such a sum each counts as positive where it favours this order. The model fades them out between 12 and 24 Å, and each sum is of the faded ones, though the chief couplings are given whole. In the model, parallel spins lie 266 meV per spin above this order, with the structure held.", "In the model this order is stable against every small turn, so no spiral, canting or other order lies lower.", "Moments this small change their size as they turn, which the model leaves out, so the temperatures may be wrong by a factor of two or more. Couplings that oppose this order cancel 43% of those that favour it. The Monte Carlo's figure is sensitive to errors in that share.", "The magnons are from linear spin-wave theory without anisotropy. The higher magnons would be broadened by the electrons' spin flips. The model holds these small moments at a fixed size, so its magnons may be far off.", "The response is on a k-mesh of 1,014 points, with a smearing of 0.1 eV.", "A metal's distant couplings converge slowly. In our test on 142 metals of up to 16 atoms, by the force theorem, a k-mesh 1.5 times as fine, with the couplings faded out by 36 Å, changed the mean-field temperature by a median 1%. It changed those stiffnesses and magnon speeds that we would give as values by a median 3%, and one in ten by over 14%, and it reversed the order's stability against small turns in 9 of the metals."]}, "run_times": {"this_property": ["r²SCAN single point (10 atoms, 100 k-points, spin-polarised, light settings): 11 s on 4 vCPUs (Intel Xeon).", "r²SCAN single point with exchange couplings (10 atoms, 1,014 k-points, spin-polarised): 17 min on 8 vCPUs (Intel Xeon).", "UppASD, classical Heisenberg Monte Carlo temperature scan with the model's ground state and spin waves (4 spins and 3,300 couplings per cell, supercells of some thousands of spins): 6.5 min on 4 vCPUs (AMD EPYC).", "Together these used 2.8 vCPU-hours."]}}